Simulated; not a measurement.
{"formula": "CeHf2N4", "space_group": "Cmcm", "property": "optical response and colour of a metal", "method": {"name": "r²SCAN", "program": "dft", "known_error": "In our tests on 21 metals, its reflectance near 633 nm missed the measured one by 4 percentage points in the median, but by 19 to 28 in copper, TiN and AuAl₂, and in an earlier test by 38 in VN."}, "notes": ["The spectrum is that of independent particles, without local fields or spin–orbit coupling. The free electrons' damping isn't calculated, but taken as 0.1 eV. The transitions between bands are smeared by 0.1 eV, and their lifetimes, which would smooth peaks and dips, are left out.", "A reflectance is a flat surface's at normal incidence, and the colour is that of its mirror reflection in daylight. They and ε are means over polarisations. The film is free-standing and has that mean ε, and the sunlight is AM1.5G. The sphere is far smaller than the wavelength, and a value for a range is a mean over photon energy.", "Correlation, which makes the electrons of a narrow f band heavier, is left out, so the real plasma energies are probably lower. r²SCAN misplaces the f levels of Ce, so the transitions from or to them are unreliable.", "The remaining notes are on the crystal's structure and ground state.", "r²SCAN leaves the 4f electron of trivalent Ce at the Fermi level, which can make an insulator a metal. A partly filled 4f shell has several states in r²SCAN, and a calculation can end in one that is up to 0.1 eV per atom above the lowest."], "caution": "Some of these results are doubtful; see the notes after them.", "structure": {"cell": {"a": 3.213, "b": 10.578, "c": 10.611}, "sites": [["Ce", "4c", 0, 0.1093, 0.25], ["Hf", "8f", 0, 0.3665, 0.0672], ["N", "4a", 0, 0, 0], ["N", "4c", 0, 0.458, 0.25], ["N", "8f", 0, 0.2664, 0.6136]], "relaxed_in": "r²SCAN", "starting_structure": "a calculated one from the Alexandria database"}, "values": {"unscreened_plasma_energy_of_free_electrons_eV": null, "polarisation_of_plasmon_and_onset": "none, as they are those of the mean ε", "lowest_plasmon_eV": null, "interband_onset_eV": 0.97, "reflectance_percent": {"450 nm": 30, "550 nm": 41, "633 nm": 42, "650 nm": 42}, "permittivity_at_633_nm": {"ε1": 12, "ε2": 14}, "interband_ε2": {"0.5 eV": 0.01, "0.75 eV": 0.17, "1 eV": 1.2, "1.25 eV": 4.7, "1.5 eV": 7.4, "2 eV": 14, "3 eV": 6.0, "5 eV": 7.1}, "colour_CIELAB": {"L*": 70, "a*": -2, "b*": 13, "C*": 13}, "sunlight_absorbed_by_an_opaque_piece_percent": 63, "daylight_through_a_10_nm_film_percent": 34, "width_of_hyperbolic_range_eV": 0.0, "absorption_of_a_small_sphere_in_water_um2_per_um3": {"400 to 700 nm": 14, "700 to 1350 nm": 1.9}, "mean_interband_ε2_from_800_to_2500_nm": 2.6}, "ground_state": {"method": "r²SCAN", "program": "dft", "energy_above_hull_meV_per_atom": 4, "magnetic_order": "none"}, "notes_on_the_results": {"notes": ["In this method it is a semimetal, whose few free carriers depend on how the Fermi level is smeared. Their plasma energy comes out about 0.2 eV (0.2 along a, 0.1 along b and 0.2 along c), which is too rough to count as a value, and the plasmon gets none either.", "Up to 8 eV, the mean ε₂ of the transitions between bands has local peaks of 14 at 2.0 eV and 8.6 at 5.4 eV. It first reaches 1 at 0.97 eV.", "At 633 nm, depending on the polarisation, it reflects 42% along a, 40% along b and 45% along c, a contrast of 5 points.", "Between 0.5 and 5 eV, a small sphere of it in water absorbs with its most prominent peak at 2.68 eV, where its cross-section for each volume is 21 μm² per μm³ and ε is 1.6 + 5.4i for the polarisation that absorbs most. By 5 eV that cross-section has risen further, to 29. The sphere's plasmon needs ε₁ near −3.5 and a small ε₂.", "The remaining notes are on the crystal's structure and ground state.", "The ground state's bands, in r²SCAN, touch or overlap only slightly, and that functional can close a real gap."]}, "run_times": {"this_property": ["r²SCAN single point with independent-particle optics (14 atoms, 324 k-points, 186 bands, k·p interpolation between the k-points): 2.9 min on 4 vCPUs (Intel Xeon)."]}}